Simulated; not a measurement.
{"property": "XPS core-level shifts at a defect", "host": "Hf₀.₅Zr₀.₅O₂ in hafnia's polar orthorhombic form, with Hf and Zr in alternate (001) planes", "formula": "HfZrO4", "space_group": "Pc", "defect": "La on a site of Hf next to N on a site of O", "symbol": "La_Hf–N_O(0)", "charge": 0, "series": ["Core-level shifts of N in Hf₀.₅Zr₀.₅O₂ in hafnia's polar orthorhombic form, with Hf and Zr in alternate (001) planes", "Core-level shifts of the host's atoms around a guest on a site of Hf next to N on a site of O in Hf₀.₅Zr₀.₅O₂ in hafnia's polar orthorhombic form, with Hf and Zr in alternate (001) planes"], "method": "Every value is calculated by DFT, and not measured, in the plane-wave PAW program VASP 6.6.1. The cell has 144 sites, on a lattice from r²SCAN in our DFT code, with one mean-value k-point, a cutoff of 410 eV and the PAW files Hf_sv_GW, La, N, O and Zr_sv. The start is the lowest state of this charge in an earlier search of many sites, shapes and spins, in r²SCAN and HSE06. Its relaxation is in the meta-GGA r²SCAN, as a closed shell. That state's bonds, charges and core levels are used to choose at most three atoms, within 5.5 Å of the defect. On that structure, r²SCAN, the screened hybrid HSE06 and the GGA PBEsol give each one's binding energy as the difference of two total energies (ΔSCF), without and with a whole core hole. Its electron leaves the cell, the valence electrons relax, and the atoms and the other core electrons are held. The hole has no spin, and there is no spin–orbit coupling. Such an energy holds a constant of the PAW file, so only its shift is given, from a reference in the same supercell. Our own code aligns each cell with the perfect one by its far atoms' core levels, and takes out the potential of a charged defect's images, as Kumagai and Oba's point charges (Phys. Rev. B 89, 195205) in the crystal's calculated static permittivity. Bader charges are from critic2, with the smooth valence density summed in the whole density's basins, so they can differ from all-electron ones. The warm-ups start from neutral atoms' density, which in a charged cell draws a harmless warning from VASP's mixer (BRMIX).", "definitions": "A positive shift is to a higher binding energy. It's that between two peaks of one sample, with one Fermi level, in the limit of few defects. A defect that moves the Fermi level also moves all the peaks together, which isn't counted. A charged defect's own potential is counted, with no screening by free carriers or by a nearby defect of the other sign. The initial-state part is from the Kohn–Sham core level in the ground state, and the screening part is the rest, which is negative where the electrons screen the hole better than at the reference. The final state is the one that an SCF with a closed shell reached, and there are no satellites, widths or intensities. Few atoms lie beside a dilute defect, so a shift doesn't show that its peak could be seen. A small v is a vacancy.", "lab_check": "This method missed its lab check, whose mark was a mean miss of 25%. On 36 shifts of a host's atom with one or two known bonds changed, r²SCAN's mean miss was 0.63 eV, or 56% of the measured shifts' mean size (59% in HSE06 and 52% in PBEsol). Of the 34 that were measured at 0.3 eV or more, it gave 33 the right sign and 1 almost no shift, but it gave the smaller shift of Si–H in silicon the wrong sign. All are lines of O, C, Si, Ge or As, so no metal's line was checked, and none was measured at a lone defect in a bulk crystal. They are of the same bond at a surface, at an interface or in a film, where its strain, screening and charge differ. Our shift was too large in 13 of the 14 where our defect was charged (mostly O–H), and too small in 15 of the 22 where it was neutral. On 6 shifts between two forms of a guest, mostly in heavily doped or implanted samples, r²SCAN's mean miss was 2.55 eV (89%), with every sign right. Most of that miss is from two shifts in SiO₂ between forms of opposite charge, which it made about 2.5 times too large.", "known_error": "In our tests in r²SCAN, a cell about twice as large moved 35 shifts at 16 charged defects by a mean 0.02 eV (1.5% of their mean size) and at most 0.08, and 12 shifts at 6 neutral ones by a mean 0.04 eV (6%) and at most 0.15, at a deep defect in silicon. A cutoff of 600 eV with harder PAW files for the light elements moved 20 shifts by a mean 0.01 eV (0.7%). Like atoms' core levels in the perfect cells differ by up to 0.04 eV, and mostly by under 0.01, so a shift of under 0.1 eV means little. Searching 61 defects again, with three times the random moves, found a lower state at 7 of their 183 stable charges (4%).", "notes": ["La's own line isn't given, as charge that falls into its 4f shell splits that line.", "In our tests on a few gas molecules, this PAW file for Hf, with its frozen core, made Hf 4f shifts from the HfO₂ molecule's line about 0.3 eV (19%) larger than all-electron ΔSCF's in PySCF."], "lines": [{"line": "N 1s", "atom": "N2", "which": "the defect's own N", "neighbours_in_r²SCAN": "1 O at 1.52 Å, 1 Hf at 2.14 Å, 2 Zr at 2.14 to 2.40 Å and 1 La at 2.50 Å", "Bader_charge_in_r²SCAN_e": -0.97, "against": "the line of N_O(-1) in the same crystal", "shift_eV": {"r²SCAN": 3.01, "HSE06": 3.08, "PBEsol": 2.88}, "agreement_between_methods": "The three methods agree on the sign. They span 0.20 eV, or 7% of their mean size.", "parts_in_r²SCAN_eV": {"initial_state": 2.72, "screening": 0.29}, "alignment_and_images_included_in_r²SCAN_eV": 0.23, "reference_sites_in_r²SCAN": [{"neighbours": "2 Hf at 2.09 to 2.18 Å, 2 Zr at 2.10 to 2.17 Å and 4 O at 2.57 to 2.69 Å", "Bader_charge_e": -1.66}]}, {"line": "Hf 4f", "atom": "Hf4", "which": "the Hf whose bonds the defect changes most, or one of several such, which is on or near a site of its own, 2.1 Å from the nearest part of the defect", "neighbours_in_r²SCAN": "6 O at 2.00 to 2.24 Å and 1 N at 2.14 Å", "Bader_charge_in_r²SCAN_e": 2.58, "against": "the line of Hf in the perfect crystal", "shift_eV": {"r²SCAN": -0.3, "HSE06": -0.3, "PBEsol": -0.28}, "agreement_between_methods": "The three methods agree on the sign. They span 0.02 eV, or 7% of their mean size.", "parts_in_r²SCAN_eV": {"initial_state": -0.24, "screening": -0.06}, "alignment_and_images_included_in_r²SCAN_eV": 0.1, "reference_sites_in_r²SCAN": [{"neighbours": "7 O at 2.04 to 2.25 Å", "Bader_charge_e": 2.66}]}, {"line": "O 1s", "atom": "O11", "which": "the O whose bonds the defect changes most, or one of several such, which is on or near a site of its own, 2.4 Å from the nearest part of the defect", "neighbours_in_r²SCAN": "2 Zr at 2.12 to 2.25 Å, 1 Hf at 2.16 Å and 1 La at 2.44 Å", "Bader_charge_in_r²SCAN_e": -1.35, "against": "the line of O on the same kind of site in the perfect crystal", "shift_eV": {"r²SCAN": -0.37, "HSE06": -0.39, "PBEsol": -0.35}, "shift_from_the_mean_line_of_all_its_sites_eV": {"r²SCAN": -0.15, "HSE06": -0.14, "PBEsol": -0.12}, "agreement_between_methods": "The three methods agree on the sign. They span 0.04 eV, or 11% of their mean size.", "parts_in_r²SCAN_eV": {"initial_state": -0.3, "screening": -0.07}, "alignment_and_images_included_in_r²SCAN_eV": 0.1, "reference_sites_in_r²SCAN": [{"share": 0.25, "neighbours": "2 Hf at 2.12 to 2.24 Å and 2 Zr at 2.15 to 2.26 Å", "Bader_charge_e": -1.34, "shift_from_the_mean_eV": 0.21}, {"is_this_atom's": true, "share": 0.25, "neighbours": "2 Hf at 2.13 to 2.25 Å and 2 Zr at 2.13 to 2.26 Å", "Bader_charge_e": -1.34, "shift_from_the_mean_eV": 0.23}, {"share": 0.25, "neighbours": "2 Hf at 2.04 to 2.13 Å and 1 Zr at 2.17 Å", "Bader_charge_e": -1.32, "shift_from_the_mean_eV": -0.22}, {"share": 0.25, "neighbours": "2 Zr at 2.04 to 2.16 Å and 1 Hf at 2.13 Å", "Bader_charge_e": -1.32, "shift_from_the_mean_eV": -0.22}]}], "structure_in_r²SCAN": {"shape": "One La lies on a 7-fold site of Hf, with 7 O at 2.26 to 2.81 Å and 1 N at 2.50 Å. One N lies 0.69 Å from a 4-fold site of O, with 1 O at 1.52 Å, 1 Hf at 2.14 Å, 2 Zr at 2.14 to 2.40 Å and 1 La at 2.50 Å. Those two atoms are 2.50 Å apart. The site of O that holds N is of kind 1 of 4, which has 2 Hf at 2.12 to 2.24 Å and 2 Zr at 2.15 to 2.26 Å in the perfect crystal.", "largest_force_eV_per_Å": 0.03, "triplet_above_the_closed_shell_at_this_structure_and_k_point_eV": 3.16, "nearest_and_most_shifted_atoms": {"columns": "atom, x, y and z (Å from the defect's middle), Bader charge (e), and initial-state shift (eV; Hf 4f, N 1s, O 1s and Zr 3d) from its own site in the perfect crystal, or for one of the defect's own atoms from its reference", "rows": ["La1 0.700 0.811 -0.645 +2.14 –", "N2 -0.700 -0.811 0.645 -0.97 +2.72", "O3 -1.260 -2.148 1.109 -0.97 +2.13", "Hf4 -1.911 -1.562 -0.948 +2.58 -0.24", "Zr5 0.766 -1.659 1.950 +2.60 -0.32", "O6 -0.112 2.666 -1.657 -1.30 -0.28", "O7 1.453 1.821 1.352 -1.30 -0.18", "Zr8 -2.134 0.752 1.759 +2.63 +0.03", "O9 2.625 1.913 -1.604 -1.31 -0.17", "O10 -0.860 -0.279 -2.143 -1.33 +0.02", "O11 1.990 -0.663 -2.093 -1.35 -0.30", "O12 2.230 -0.605 0.617 -1.33 -0.19", "O13 -0.683 -0.136 3.094 -1.34 -0.17", "O14 -3.235 -0.551 0.415 -1.33 +0.00", "O15 -1.134 2.310 0.858 -1.35 +0.27", "O16 -0.107 -2.617 -1.569 -1.32 -0.08", "Zr17 -2.160 -4.223 1.764 +2.67 +0.59", "O18 1.924 4.575 -2.117 -1.33 +0.25"]}, "references": {"N_O(-1)": "One N lies on a 4-fold site of O, with 2 Hf at 2.09 to 2.18 Å, 2 Zr at 2.10 to 2.17 Å and 4 O at 2.57 to 2.69 Å. The site of O that holds N is of kind 1 of 4, which has 2 Hf at 2.12 to 2.24 Å and 2 Zr at 2.15 to 2.26 Å in the perfect crystal."}, "primitive_cell_Å": ["0.0000 5.0511 0.0000", "-0.0077 0.0000 5.0781", "5.2654 0.0000 -0.0080"], "supercell_matrix": [[-2, 1, -1], [1, -2, -1], [-1, -2, 1]], "nearest_image_Å": 12.5}, "run_times": ["r²SCAN relaxation in VASP, with core levels and a triplet's single point, 2 runs (144 atoms): 1,221 to 1,362 s each on 16 vCPUs (AMD EPYC).", "r²SCAN relaxation of the perfect cell in VASP, with core levels (144 atoms): 748 s on 16 vCPUs (AMD EPYC).", "r²SCAN single point in VASP, and its Bader charges in critic2, 3 runs (144 atoms): 243 to 322 s each on 16 vCPUs (AMD EPYC, Intel Xeon).", "r²SCAN single points without a core hole and with each, in VASP, from a semilocal warm-up, 4 runs (144 atoms): 438 to 1,071 s each on 16 vCPUs (AMD EPYC).", "HSE06 single point without a core hole, in VASP, from a semilocal warm-up, 3 runs (144 atoms): 1,276 to 2,275 s each on 16 vCPUs (AMD EPYC).", "HSE06 single point with a core hole, in VASP, from a semilocal warm-up, 9 runs (144 atoms): 953 to 2,105 s each on 16 vCPUs (AMD EPYC, Intel Xeon).", "PBEsol single points without a core hole and with each, in VASP, from a semilocal warm-up, 4 runs (144 atoms): 208 to 773 s each on 16 vCPUs (AMD EPYC).", "PBEsol single point without a core hole, in VASP, from a semilocal warm-up (144 atoms): 122 s on 16 vCPUs (AMD EPYC)."]}